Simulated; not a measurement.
{"formula": "Cs2NaAlCl6", "space_group": "Fm-3m", "property": "refractive index and optical absorption", "method": {"name": "r²SCAN+rVV10 by independent particles, moved to HSE06's gap, without excitons, local fields, phonons or spin–orbit coupling", "program": "dft", "known_error": "In our tests on 54 crystals with direct gaps over 1.2 eV, it missed the refractive index measured below the gap by 3% on average, while Abbe numbers were about a quarter too high, and absorption near the edge was often only half the measured."}, "notes": ["The onsets rest on HSE06's gap, which is too narrow in such halides, and leave out excitons, which lower a real edge and so take back part of that error. In our tests on five, that gap lay from 1.5 eV under the measured edge of absorption to 0.3 above it.", "The remaining notes are on the crystal's structure and ground state.", "The gap of a halide in r²SCAN+rVV10 is typically 25 to 35% too narrow, by our tests."], "values": {"refractive_index_at_long_wavelengths": 1.71, "electronic_permittivity": 2.92, "refractive_index_at_589_nm": 1.73, "abbe_number": 51, "onset_of_direct_absorption_at_1_per_μm_eV": 5.96, "onset_above_band_gap_eV": 0.38, "onset_of_direct_absorption_at_10_per_μm_eV": 8.01, "direct_absorption_at_589_nm_per_μm": 0, "efficiency_of_an_ideal_solar_cell_0.5_μm_thick_by_direct_absorption_percent": 0.0}, "structure": {"cell": {"a": 10.187}, "sites": [["Cs", "8c", 0.25, 0.25, 0.25], ["Na", "4a", 0, 0, 0], ["Al", "4b", 0.5, 0.5, 0.5], ["Cl", "24e", 0.2704, 0, 0]], "relaxed_in": "r²SCAN+rVV10", "starting_structure": "a calculated one from the Open Quantum Materials Database"}, "ground_state": {"method": "r²SCAN+rVV10", "program": "dft", "energy_above_hull_meV_per_atom": 0, "magnetic_order": "none"}, "notes_on_the_results": {"notes": ["Every transition is moved up by 0.70 eV, which makes the least direct gap 5.58 eV, as in HSE06. That is also its band gap.", "The transition across r²SCAN+rVV10's least direct gap, at Γ, is forbidden or nearly so: its Kane energy 2|p|²/m is under 0.01 eV. The first transition at that point whose mean Kane energy is 1 eV or more lies 0.36 eV higher.", "Direct absorption that is under 1 per μm, but can still matter in a thick piece, begins at the least direct gap of 5.58 eV.", "Up to 13 eV, the mean ε₂, smoothed by 0.1 eV, has peaks of 0.46 at 7.3 eV, 6.3 at 9.5 eV, 4.6 at 11.4 eV and 4.2 at 12.2 eV."]}, "run_times": {"this_property": ["HSE06 single point with band energies (10 atoms, 3×3×3 k-mesh, bands at 3 k-points): 8 s on 16 vCPUs (AMD EPYC).", "r²SCAN+rVV10 single point with independent-particle optics (10 atoms, 4×4×4 k-mesh, 84 bands, k·p interpolation between the k-points): 19 s on 4 vCPUs (AMD EPYC).", "r²SCAN+rVV10 single point with independent-particle optics (10 atoms, 4×4×4 k-mesh, 1 k-point for the optics, 28 empty bands): 12 s on 4 vCPUs (AMD EPYC).", "Together these used 4.2 vCPU-minutes."]}}